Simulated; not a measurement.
{"formula": "LiZr2(PO4)3", "space_group": "R-3c", "property": "relaxed structure and formation energy", "method": {"name": "r²SCAN", "program": "dft", "known_error": "On oxides and halides in our tests, it missed measured formation enthalpies by 0.07 eV per atom and volumes by 1% on average. Its competing phases and elements may have used any of our builds. Put on one zero, their energies agreed within 0.13 meV per atom in nine of ten, but about one magnetic run in fifty ended in another state."}, "notes": ["A learned potential took the relaxation's first steps, and DFT finished it. No distortion of lower symmetry was looked for, except any that an order of spins or orbitals brings, so the crystal may be unstable against one.", "The hull is built from a list of measured and predicted phases of these elements, in the same method. Most of those were relaxed by a learned potential and then loosely by DFT, which in a few left the potential's cell as it was.", "In our tests the cohesive energies of 22 transition metals missed by 0.4 eV per atom on average, and a compound carries its elements' errors in proportion.", "A label such as O1 counts that element's sites, in the structure's order.", "Through its 6 O, Li shares faces with 2 Zr, and corners with 6 P. Through its 6 O, Zr shares a face with 1 Li, and corners with 6 P. Through its 4 O, P shares corners with 2 Li and 4 Zr.", "The formation energy is relative to bcc Li, ω-Zr (lower in r²SCAN than its usual form), black P (measured enthalpies usually start from red P or else from white P, which lies higher) and O₂ molecules.", "A real form can lie above another if it is made at high pressure or temperature. DFT can also misrank two forms, as r²SCAN puts rutile above anatase, and hcp Co above bcc.", "The gap in r²SCAN is typically 20 to 30% too narrow, by our tests."], "caution": "Some of these results are doubtful; see the notes after them.", "values": {"formation_energy_eV_per_atom": -2.929, "energy_above_hull_meV_per_atom": 18, "cohesive_energy_eV_per_atom": 6.11, "band_gap_eV": 4.92, "gap_is_direct": true, "least_direct_gap_eV": 4.92, "density_g_per_cm3": 3.18, "volume_Å3_per_atom": 13.76, "magnetic_order": "none", "dimensions_of_bonding": 3, "is_polar": false, "nearest_neighbours_Å": {"P–O": 1.53, "Zr–O": 2.04, "Li–O": 2.38}, "neighbours": {"Li": "6 O at 2.38 Å", "Zr": "6 O (3 at 2.04 and 3 at 2.11 Å) [ZrO₆ octahedron, angles 82 to 95°]", "P": "4 O (2 at 1.53 and 2 at 1.54 Å)", "O1": "1 P at 1.53 Å and 1 Zr at 2.04 Å (P–O–Zr 158°)", "O2": "1 P at 1.54 Å, 1 Zr at 2.11 Å (P–O–Zr 137°) and 1 Li at 2.38 Å"}, "shortest_distances_of_other_pairs_Å": {"Li–Zr": 3.12}, "lowest_mixture_of_other_formulas": [{"formula": "Zr2O(PO4)2", "space_group": "Cmce", "share_of_atoms": 0.481, "formation_energy_eV_per_atom": -3.089, "structure_is_from": "the Materials Project"}, {"formula": "ZrP2O7", "space_group": "P2_1/c", "share_of_atoms": 0.37, "formation_energy_eV_per_atom": -2.859, "structure_is_by_analogy": true}, {"formula": "Li3PO4", "space_group": "Pmn2_1", "share_of_atoms": 0.148, "formation_energy_eV_per_atom": -2.588, "structure_is_from": "the Materials Project"}], "energy_above_that_mixture_meV_per_atom": 1}, "measured": ["Measured on LiZr2(PO4)3 (phase not stated): density 3.14 g/cm³ (single crystal, directly measured density).", "Measured on LiZr2(PO4)3 (phase not stated): density 3.16 g/cm³ (single crystal, X-ray density, X-ray diffraction).", "Measured on LiZr2P3O12 (P21/c): volume 13.55 Å³/atom (diffraction)."], "structure": {"cell": {"a": 8.852, "c": 21.896}, "sites": [["Li", "6b", 0, 0, 0], ["Zr", "12c", 0, 0, 0.1424], ["P", "18e", 0.2941, 0, 0.25], ["O", "36f", 0.0018, 0.1949, 0.307], ["O", "36f", 0.0205, 0.1906, 0.92]], "relaxed_in": "r²SCAN", "before_relaxation": {"source": "a calculated one from the Materials Project", "space_group": "R-3c", "cell": {"a": 8.826, "c": 21.82}, "sites": [["Li", "6b", 0, 0, 0], ["Zr", "12c", 0, 0, 0.1423], ["P", "18e", 0.2941, 0, 0.25], ["O", "36f", 0.0019, 0.1951, 0.307], ["O", "36f", 0.0205, 0.1908, 0.9201]]}}, "notes_on_the_results": {"notes": ["The crystal lies 18 meV per atom above another structure of this formula, a measured one (COD 1520927) in space group P2_1/c. That structure has a formation energy of −2.946 eV per atom and 13.7 Å³ per atom, and is listed with 72 atoms in its primitive cell. On its own mesh of k-points, that structure's gap is 5.1 eV in r²SCAN.", "The relaxed crystal is itself among the listed phases, one from the Materials Project, and the Materials Project or the COD lists a sample in its space group.", "No moments survive from a start with parallel spins.", "The band gap is direct, at Γ."]}, "run_times": {"relaxation_and_ground_state": ["The learned potential PET-MAD, first guess at the structure, which DFT may not use (36 atoms): 16 s on 4 vCPUs (Intel Xeon).", "r²SCAN single point (36 atoms, 3×3×3 k-mesh, spin-polarised): 25 s on 4 vCPUs (AMD EPYC).", "r²SCAN single point (36 atoms, 108 k-points): 12 s on 16 vCPUs (AMD EPYC).", "r²SCAN relaxation (36 atoms, 3×3×3 k-mesh, 4 steps): 13 s on 16 vCPUs (AMD EPYC).", "r²SCAN single point with band energies (36 atoms, 3×3×3 k-mesh, bands at 35 k-points): 15 s on 16 vCPUs (AMD EPYC).", "r²SCAN single point with band energies (36 atoms, 3×3×3 k-mesh, bands at 3 k-points): 14 s on 4 vCPUs (AMD EPYC).", "Together these used 14 vCPU-minutes."]}}